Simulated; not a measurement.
{"property": "XPS core-level shifts at a defect", "host": "cubic BN", "formula": "BN", "space_group": "F-43m", "defect": "Cu on a site of B", "symbol": "Cu_B(-2)", "charge": -2, "series": ["Core-level shifts of the host's atoms around a guest on a site of B in cubic BN"], "method": "Every value is calculated by DFT, and not measured, in the plane-wave PAW program VASP 6.6.1. The cell has 216 sites, on a lattice from r²SCAN in our DFT code, with one mean-value k-point, a cutoff of 410 eV, a finer grid for the density than usual and the PAW files B_GW, Cu and N. The start is the lowest state of this charge in an earlier search of many sites, shapes and spins, in r²SCAN and HSE06. Its relaxation is in the meta-GGA r²SCAN, as a closed shell. That state's bonds, charges and core levels are used to choose at most three atoms, within 5.5 Å of the defect. On that structure, r²SCAN, the screened hybrid HSE06 and the GGA PBEsol give each one's binding energy as the difference of two total energies (ΔSCF), without and with a whole core hole. Its electron leaves the cell, the valence electrons relax, and the atoms and the other core electrons are held. The hole has no spin, and there is no spin–orbit coupling. Such an energy holds a constant of the PAW file, so only its shift is given, from a reference in the same supercell. Our own code aligns each cell with the perfect one by its far atoms' core levels, and takes out the potential of a charged defect's images, as Kumagai and Oba's point charges (Phys. Rev. B 89, 195205) in the crystal's calculated static permittivity. Bader charges are from critic2, with the smooth valence density summed in the whole density's basins, so they can differ from all-electron ones. The warm-ups start from neutral atoms' density, which in a charged cell draws a harmless warning from VASP's mixer (BRMIX).", "definitions": "A positive shift is to a higher binding energy. It's that between two peaks of one sample, with one Fermi level, in the limit of few defects. A defect that moves the Fermi level also moves all the peaks together, which isn't counted. A charged defect's own potential is counted, with no screening by free carriers or by a nearby defect of the other sign. The initial-state part is from the Kohn–Sham core level in the ground state, and the screening part is the rest, which is negative where the electrons screen the hole better than at the reference. The final state is the one that an SCF with a closed shell reached, and there are no satellites, widths or intensities. Few atoms lie beside a dilute defect, so a shift doesn't show that its peak could be seen. A small v is a vacancy.", "lab_check": "This method missed its lab check, whose mark was a mean miss of 25%. On 36 shifts of a host's atom with one or two known bonds changed, r²SCAN's mean miss was 0.63 eV, or 56% of the measured shifts' mean size (59% in HSE06 and 52% in PBEsol). Of the 34 that were measured at 0.3 eV or more, it gave 33 the right sign and 1 almost no shift, but it gave the smaller shift of Si–H in silicon the wrong sign. All are lines of O, C, Si, Ge or As, so no metal's line was checked, and none was measured at a lone defect in a bulk crystal. They are of the same bond at a surface, at an interface or in a film, where its strain, screening and charge differ. Our shift was too large in 13 of the 14 where our defect was charged (mostly O–H), and too small in 15 of the 22 where it was neutral. On 6 shifts between two forms of a guest, mostly in heavily doped or implanted samples, r²SCAN's mean miss was 2.55 eV (89%), with every sign right. Most of that miss is from two shifts in SiO₂ between forms of opposite charge, which it made about 2.5 times too large.", "known_error": "In our tests in r²SCAN, a cell about twice as large moved 35 shifts at 16 charged defects by a mean 0.02 eV (1.5% of their mean size) and at most 0.08, and 12 shifts at 6 neutral ones by a mean 0.04 eV (6%) and at most 0.15, at a deep defect in silicon. A cutoff of 600 eV with harder PAW files for the light elements moved 20 shifts by a mean 0.01 eV (0.7%). Like atoms' core levels in the perfect cells differ by up to 0.04 eV, and mostly by under 0.01, so a shift of under 0.1 eV means little. Searching 47 defects again, with three times the random moves, found a state that was over 0.1 eV lower at 5 of their 154 stable charges (3%), all in oxides.", "notes": ["Cu's own line isn't given, as this defect is the reference for Cu's other forms in this crystal.", "In our test on one pair of gas molecules, the frozen core of this PAW file for B made the B 1s shift 7% larger than all-electron ΔSCF's in PySCF."], "lines": [{"line": "N 1s", "atom": "N4", "which": "the N whose bonds the defect changes most, or one of several such, which is on or near a site of its own, 1.8 Å from the nearest part of the defect", "neighbours_in_r²SCAN": "3 B at 1.48 Å and 1 Cu at 1.83 Å", "Bader_charge_in_r²SCAN_e": -2.2, "against": "the line of N in the perfect crystal", "shift_eV": {"r²SCAN": -2.77, "HSE06": -2.89, "PBEsol": -2.73}, "agreement_between_methods": "The three methods agree on the sign. They span 0.16 eV, or 6% of their mean size.", "parts_in_r²SCAN_eV": {"initial_state": -2.87, "screening": 0.1}, "alignment_and_images_included_in_r²SCAN_eV": -0.96, "reference_sites_in_r²SCAN": [{"neighbours": "4 B at 1.56 Å", "Bader_charge_e": -2.23}]}, {"line": "B 1s", "atom": "B16", "which": "of the B at and around the defect, the one with the largest initial-state shift, which is on or near a site of its own, 2.6 Å from the nearest part of the defect", "neighbours_in_r²SCAN": "4 N at 1.48 to 1.59 Å", "Bader_charge_in_r²SCAN_e": 2.23, "against": "the line of B in the perfect crystal", "shift_eV": {"r²SCAN": -1.5, "HSE06": -1.51, "PBEsol": -1.5}, "agreement_between_methods": "The three methods agree on the sign. They span 0.01 eV, or 1% of their mean size.", "parts_in_r²SCAN_eV": {"initial_state": -1.49, "screening": -0.01}, "alignment_and_images_included_in_r²SCAN_eV": -0.94, "reference_sites_in_r²SCAN": [{"neighbours": "4 N at 1.56 Å", "Bader_charge_e": 2.23}]}], "structure_in_r²SCAN": {"shape": "One Cu lies on a 4-fold site of B, with 4 N at 1.83 Å.", "largest_force_eV_per_Å": 0.02, "nearest_and_most_shifted_atoms": {"columns": "atom, x, y and z (Å from the defect's middle), Bader charge (e), and initial-state shift (eV; B 1s and N 1s) from its own site in the perfect crystal, or for one of the defect's own atoms from its reference", "rows": ["Cu1 0.000 0.000 0.000 +0.59 –", "N2 -1.056 -1.057 1.056 -2.20 -2.85", "N3 -1.055 1.058 -1.058 -2.20 -2.87", "N4 1.058 1.057 1.056 -2.20 -2.87", "N5 1.058 -1.056 -1.057 -2.20 -2.87", "B6 -1.812 -0.035 1.813 +2.23 -1.48", "B7 -0.034 -1.813 1.813 +2.23 -1.48", "B8 -1.813 -1.813 0.035 +2.23 -1.48", "B9 -1.813 1.815 -0.037 +2.23 -1.48", "B10 0.037 1.815 1.813 +2.23 -1.48", "B11 -1.813 0.037 -1.815 +2.23 -1.48", "B12 0.037 -1.813 -1.815 +2.23 -1.48", "B13 1.815 0.037 1.813 +2.23 -1.48", "B14 1.815 -1.813 -0.037 +2.23 -1.48", "B15 1.815 1.814 0.035 +2.23 -1.49", "B16 -0.035 1.814 -1.815 +2.23 -1.49", "B17 1.815 -0.035 -1.814 +2.23 -1.49"]}, "primitive_cell_Å": ["1.8049 -1.8049 0.0000", "-1.8049 0.0000 -1.8049", "1.8049 1.8049 0.0000"], "supercell_matrix": [[-3, 0, 3], [-3, 0, -3], [-3, -6, -3]], "nearest_image_Å": 10.8}, "run_times": ["r²SCAN relaxation in VASP, with core levels and a triplet's single point (216 atoms): 404 s on 16 vCPUs (AMD EPYC).", "r²SCAN relaxation of the perfect cell in VASP, with core levels (216 atoms): 144 s on 16 vCPUs (AMD EPYC).", "r²SCAN single point in VASP, and its Bader charges in critic2, 2 runs (216 atoms): 182 to 224 s each on 16 vCPUs (AMD EPYC, Intel Xeon).", "r²SCAN single points without a core hole and with each, in VASP, from a semilocal warm-up, 3 runs (216 atoms): 187 to 528 s each on 16 vCPUs (AMD EPYC).", "HSE06 single point without a core hole, in VASP, from a semilocal warm-up, 2 runs (216 atoms): 376 to 648 s each on 16 vCPUs (AMD EPYC, Intel Xeon).", "HSE06 single point with a core hole, in VASP, from a semilocal warm-up, 4 runs (216 atoms): 417 to 657 s each on 16 vCPUs (AMD EPYC).", "PBEsol single points without a core hole and with each, in VASP, from a semilocal warm-up, 3 runs (216 atoms): 160 to 309 s each on 16 vCPUs (AMD EPYC).", "PBEsol single point without a core hole, in VASP, from a semilocal warm-up (216 atoms): 54 s on 16 vCPUs (AMD EPYC)."]}